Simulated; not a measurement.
{"formula": "ZrSnF6", "space_group": "P2/c", "property": "point defect", "of": {"defect": "Nb on Zr's site"}, "method": {"name": "HSE06 supercell at one k-point, with the atoms held where r²SCAN+rVV10 left them after a search in PBEsol, and corrected for its size", "program": "VASP 6.6.1, with our DFT code for the band gap and the permittivities, and pydefect 0.10.1 for the correction"}, "notes": ["Charges from +1 to −1 were calculated, in a supercell of 96 atoms whose images lie 10.3 Å apart. There, at one mean-value k-point, away from Γ, VASP relaxed twelve defect structures with PBEsol, and then, with r²SCAN+rVV10, the best at each charge that the defect held. A relaxation stops, often at its first step in the second functional, once it is predicted to gain under 4 meV more in the first or 8 meV in the second, and that gain is counted. One that runs out of steps may have up to 50 meV left. The size correction (after Kumagai and Oba) uses a static permittivity of 10 to 26 by axis.", "Where Nb has a partly filled d or f shell, its levels are less sure, since its structures and spins come from semilocal functionals, and a hybrid too can misplace such a shell.", "Each charge's spin was chosen at a k-point that splits degenerate levels, and in PBEsol unless another came close there, so a higher one may be the true one. Only the nearest neighbours are listed, so longer bonds may be left out.", "The remaining notes are on the crystal's structure and ground state.", "The gap of a halide in r²SCAN+rVV10 is typically 25 to 35% too narrow, by our tests."], "caution": "Some of these results are doubtful; see the notes after them.", "values": {"host_band_gap_eV": 5.03, "stable_charges": [1, 0, -1], "transition_levels": [{"charges": "+1/0", "above_valence_band_eV": 2.29, "below_conduction_band_eV": 2.74}, {"charges": "0/-1", "above_valence_band_eV": 3.76, "below_conduction_band_eV": 1.27}]}, "structure": {"cell": {"a": 6.614, "b": 5.128, "c": 7.319, "beta": 120.01}, "sites": [["Zr", "2e", 0, 0.02, 0.25], ["Sn", "2f", 0.5, 0.5294, 0.25], ["F", "4g", 0.1074, 0.1955, 0.0262], ["F", "4g", 0.2351, 0.3075, 0.4157], ["F", "4g", 0.3083, 0.1689, 0.8099]], "relaxed_in": "r²SCAN+rVV10", "starting_structure": "a measured one from the Crystallography Open Database"}, "ground_state": {"method": "r²SCAN+rVV10", "program": "our DFT code", "energy_above_hull_meV_per_atom": 0, "magnetic_order": "none"}, "notes_on_the_results": {"notes": ["VASP then ran HSE06 on three of the defect's structures and on the perfect cell, with the atoms held. Those are the states that were stable in r²SCAN or might become so, with any other spin that lay lowest in PBEsol but that neither of the two could hold, and the hybrid hasn't tested any other charge. The valence-band top is the perfect cell's highest level, moved by r²SCAN's step from its k-point to the true top, and the gap of 5.0 eV is HSE06's by our DFT code. These values leave out spin–orbit coupling, which narrows the ground state's gap by 0.04 eV.", "As the Fermi level rises through the gap, the defect's charge goes from +1 to 0, then −1. (+1/0) lies 2.29 eV above the valence-band top and 2.74 eV below the conduction-band bottom. (0/−1) lies 3.76 eV above the valence-band top and 1.27 eV below the conduction-band bottom.", "Counting from the valence-band top, the study from r²SCAN+rVV10's energies, in the same gap, has (+1/0) at 2.46 eV; (0/−1) at 3.75 eV.", "At a charge of +1, it has 8 F at 1.95 to 2.21 Å, where Zr had 8 F at 2.04 to 2.27 Å. At a charge of 0, with one unpaired electron and 94% of the atoms' spin on one Nb, it has 8 F at 2.06 to 2.19 Å, where Zr had 8 F at 2.04 to 2.27 Å. At a charge of −1, with two unpaired electrons and 95% of the atoms' spin on one Nb, it has 8 F at 2.16 to 2.36 Å, where Zr had 8 F at 2.04 to 2.27 Å.", "HSE06 often makes so wide a gap too narrow, by a few tenths of an eV or, in the widest, by over 2 eV, so levels may lie further from one edge or both than is given, and one just inside the true gap may be missed.", "The remaining notes are on the crystal's structure and ground state.", "Only estimates put some other structures of this formula higher, so one may still be lower. They rest partly on a stored DFT result in our DFT code's r²SCAN, shifted by a fit to the scale of our DFT code's r²SCAN+rVV10, and partly on a structure that a learned potential relaxed, and DFT didn't."], "on_the_method": {"known_error": "Twenty donors' levels were 0.13 eV from measured ones on average, but the eight deeper than 0.1 eV were 0.3 off and the worst 1.2."}}, "run_times": {"this_property": ["Our DFT code, r²SCAN single point (16 atoms, 48 k-points): 8 s on 4 vCPUs (AMD EPYC).", "Our DFT code, r²SCAN single point (16 atoms, 180 k-points): 6 s on 16 vCPUs (AMD EPYC).", "Our DFT code, r²SCAN single point with band energies (16 atoms, 48 k-points, bands at 103 k-points): 12 s on 16 vCPUs (Intel Xeon).", "Our DFT code, r²SCAN single point with band energies, 2 runs (16 atoms, 48 k-points): 11 s (bands at 18 k-points) and 12 s (bands at 33 k-points) on 4 vCPUs (AMD EPYC).", "Our DFT code, HSE06 single point with band energies (16 atoms, 30 k-points, bands at 2 k-points): 53 s on 16 vCPUs (AMD EPYC).", "Our DFT code, r²SCAN single point with band energies (16 atoms, 96 k-points, bands at 4 k-points): 9 s on 4 vCPUs (AMD EPYC).", "Our DFT code, r²SCAN DFPT Γ-point phonons, permittivity and Born charges with their ground state (16 atoms, 48 k-points, further k-points of its own for the field's response): 30 s on 16 vCPUs (AMD EPYC).", "pydefect, finite-size charge corrections, 13 runs: 2 s each on 4 vCPUs (Intel Xeon), summing to 26 s.", "Its runs, timed or not, include those on the perfect crystal, and the semilocal search for the defect's structures."]}}